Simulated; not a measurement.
{"property": "how strain changes a hop's barrier", "host": "monoclinic HfO2", "formula": "HfO2", "defect": "an interstitial Ta", "symbol": "Ta_i", "method": "Plane-wave PAW DFT, in a supercell of 144 sites with one k-point away from Γ, Gaussian smearing of 0.01 eV and no symmetry, at 0 K and without vibrations, dispersion or spin–orbit coupling. The starts are the lowest form and the highest saddle of the lowest path for long-range travel that a search with elastic bands had found in r²SCAN, without strain and with an older build. r²SCAN relaxed the atoms to 0.005 eV/Å without strain, and to 0.01 at each strain of the series. The saddle, to twice those forces, came from a minimum-mode search that tested its curvature and order once but not its ends, and was mostly followed by relaxations across that mode and our own Newton steps along it. HSE06 and PBEsol each moved the atoms again, without strain. Each method has its own lattice and elastic constants, and its cutoff's middle is 570 eV in r²SCAN, 510 eV in HSE06 and 510 eV in PBEsol. Each relaxed cell was searched for lower electronic states, with an open shell's net spin held. A strained one starts from the unstrained structure and magnetic order, so another form may come lower under strain. Dipoles come from the stress less the perfect supercell's, averaged over the defect's own symmetry. Charged formation energies have Kumagai and Oba's correction, with r²SCAN's static permittivity and its slope in the strain. Their dipoles take the band edge's own slope, in place of the program's estimated offset. A barrier is a plain difference of energies.", "known_error": "This kind missed its check against measurements. The main methods missed five measured migration volumes, all small, by 93% of their mean size on average. Only one was in a host with a gap, germanium, where r²SCAN has the right sign but over twice the size. No saddle's anisotropy was checked. A migration volume can depend on the supercell's size, mostly in oxides and Ge. In r²SCAN a larger supercell changed 13 of 77 migration volumes by over 10% and 0.5 Å³, with a median of 19% among those. Ten of them were among the 32 in oxides, and two among the five in Ge.", "definitions": "Strain and stress are positive in tension. The conventional cell's a lies along x and its b in the plane of x and y, and tensors are listed as xx, yy, zz, yz, xz and xy. The elastic dipole is minus the formation energy's slope in the strain, with the atoms' chemical potentials fixed. The relaxation volume is that energy's slope in the pressure, where 1 Å³ is 6.24 meV/GPa. It's the crystal's change of volume at a fixed number of sites. An atom's listed neighbours are only its nearest, and may leave out bonds that are over about a tenth longer. A charged defect's values depend on where its electrons go, and have the Fermi level tied to the valence band's top unless they name the conduction band. Where a strain splits either edge, dipoles and slopes take its mean. The barrier is the saddle's energy over the lowest form's, which needn't lie beside it, and leaves out the defect's formation. The migration dipole is the saddle's less the mean over the lowest form's orientations, and a positive migration volume means that pressure raises the barrier. Under biaxial strain the crystal is a film on the named plane with a free face, and under uniaxial stress a bar along the named direction with free sides, both by linear elasticity.", "notes": ["Another saddle on the path lay within 0.15 eV of this one, and could become the highest under strain.", "Another form lay within 0.15 eV of the lowest, and could fall below it under strain.", "This charge needn't be the stable one at a given Fermi level.", "The series changes the barrier by more than the margin at which the search met another path's top. No such rival was strained, so at the larger strains this needn't be the barrier to travel.", "Without strain, one such path runs only along one line, or any equivalent one, and the search found none as low that spreads further.", "All the methods share a supercell and k-point that needn't have the host's symmetry. Where an unpaired electron has nearly equal orbitals to choose from, that can pick one or turn the dipole."], "host_crystal": {"space_group": "P2_1/c", "a_b_c_Å": {"r²SCAN": [5.113, 5.182, 5.295], "HSE06": [5.127, 5.174, 5.302], "PBEsol": [5.096, 5.177, 5.271]}, "β_in_r²SCAN_degrees": 99.5, "volume_per_atom_Å3": {"r²SCAN": 11.53, "HSE06": 11.56, "PBEsol": 11.43}, "bulk_modulus_GPa": {"r²SCAN": 195, "HSE06": 209, "PBEsol": 185}, "elastic_constants_in_r²SCAN_GPa": {"C11": 346, "C12": 180, "C13": 97, "C15": 48, "C22": 431, "C23": 173, "C25": -9, "C33": 280, "C35": 8, "C44": 96, "C46": -11, "C55": 100, "C66": 142}, "band_gap_eV": {"r²SCAN": 4.59, "HSE06": 5.72, "PBEsol": 3.97}, "gap_under_pressure_meV_per_GPa": {"r²SCAN": 5.4, "HSE06": 0.4, "PBEsol": 9.3}}, "lowest_form": {"charge": 2, "net_spin_μB": 1, "structure_in_r²SCAN": {"point_group_within_0.04_Å": "1", "in_words": "One Ta lies between the sites, with 6 O at 2.07 to 2.25 Å, 1 O at 2.41 Å, 1 Hf at 2.55 Å and 3 Hf at 2.75 to 2.95 Å. The host's other largest moves are O by 0.48 Å and Hf by 0.36 Å. The largest moments, in μB, are 0.49 on Ta and 0.19 on Hf.", "nearest_atoms_Å": ["Ta 0.00 0.00 0.00", "O -0.71 1.24 1.50", "O -1.18 -1.67 0.51", "O -0.22 1.79 -1.10", "O 1.63 -1.21 -0.60", "O -0.62 -0.65 -2.00", "O 0.99 -0.93 1.79", "O 2.01 1.31 -0.28", "Hf 1.23 0.40 -2.20", "Hf -2.46 -0.01 1.24", "Hf 0.61 2.71 0.75", "Hf 0.62 -2.79 0.70"]}, "Bader_charges_and_volumes_in_r²SCAN": "Ta +1.87 e and 11.2 Å³; the perfect host's Hf +2.73 e and 9.8 Å³; the perfect host's O -1.36 e and 12.4 Å³", "elastic_dipole_eV": {"r²SCAN": [12.7, 24.8, 21.2, 0.5, -2.9, -1.9], "HSE06": [12.8, 24.2, 22.7, -0.2, -3.0, -2.0], "PBEsol": [11.1, 23.0, 18.7, 0.2, -3.5, -2.0]}, "relaxation_volume_Å3": {"r²SCAN": 15.2, "HSE06": 14.9, "PBEsol": 14.5}, "relaxation_volume_with_the_Fermi_level_at_the_conduction_band_Å3": {"r²SCAN": 17.0, "HSE06": 15.0, "PBEsol": 17.4}}, "saddle": {"charge": 2, "net_spin_μB": 1, "structure_in_r²SCAN": {"point_group_within_0.04_Å": "1", "in_words": "One Ta lies between the sites, with 6 O at 1.97 to 2.37 Å and 3 Hf at 2.68 to 2.82 Å. One Hf lies between the sites, with 6 O at 1.97 to 2.25 Å. One O has 1 Ta at 1.97 Å and 2 Hf at 2.07 to 2.10 Å, and lies 0.65 Å from a site of O, which in the perfect crystal has 3 neighbours at a mean 2.08 Å. A site of Hf, which in the perfect crystal has 7 neighbours at a mean 2.15 Å, is empty, with 1 O at 1.93 Å, 4 O at 2.11 to 2.27 Å and 2 O at 2.54 Å from its middle. The host's other largest moves are O by 0.43 Å, O by 0.33 Å and O by 0.31 Å. The largest moments, in μB, are 0.57 on Ta.", "nearest_atoms_Å": ["Hf -0.27 -0.35 1.84", "O -0.69 1.02 -1.24", "Ta 0.51 -0.54 -1.32", "O -1.07 -1.20 0.22", "O -0.76 1.51 1.44", "O 1.18 -1.70 2.20", "O 1.71 -1.97 -0.49", "Hf 0.87 2.20 -1.93", "Hf -2.16 -0.45 -1.49", "O 1.90 0.94 -0.37", "O -0.75 -2.03 -2.17", "O -1.51 -1.82 2.79", "O 1.47 0.86 2.45", "O -1.05 0.41 3.81", "O 1.85 -1.57 -2.98", "Hf 3.23 -0.58 -1.39"]}, "Bader_charges_and_volumes_in_r²SCAN": "Ta +1.78 e and 12.6 Å³; Hf +2.59 e and 10.3 Å³; O -1.27 e and 11.5 Å³", "elastic_dipole_eV": {"r²SCAN": [20.0, 34.2, 20.7, 0.6, 7.8, -8.4], "HSE06": [19.9, 33.0, 21.2, 0.4, 7.8, -8.4], "PBEsol": [19.0, 33.2, 17.9, 0.5, 8.5, -8.2]}, "relaxation_volume_Å3": {"r²SCAN": 16.0, "HSE06": 15.9, "PBEsol": 14.7}, "relaxation_volume_with_the_Fermi_level_at_the_conduction_band_Å3": {"r²SCAN": 17.7, "HSE06": 16.0, "PBEsol": 17.7}}, "hop": {"largest_moves_between_its_ends": "Ta by (0.2, -0.1, -1.6) Å", "barrier_eV": {"r²SCAN": 2.75, "HSE06": 2.77, "PBEsol": 2.62}, "migration_dipole_eV": {"r²SCAN": [7.3, 9.4, -0.4, 0.6, 10.7, -8.4], "HSE06": [7.1, 8.9, -1.5, 0.4, 10.8, -8.4], "PBEsol": [7.9, 10.2, -0.7, 0.5, 12.0, -8.2]}, "migration_volume_Å3": {"r²SCAN": 0.8, "HSE06": 1.0, "PBEsol": 0.3}, "slopes_of_the_barrier": {"meV_per_%_of_biaxial_strain": {"(0 0 1)": {"r²SCAN": -138, "HSE06": -136, "PBEsol": -154}}, "meV_per_%_of_strain_under_uniaxial_stress": {"[1 0 0]": {"r²SCAN": 18, "HSE06": 13, "PBEsol": 22}}}, "classical_rates_with_an_assumed_prefactor_of_1e13_per_s": {"at_400_°C": {"log10_of_hops_per_s": {"r²SCAN": -7.6, "HSE06": -7.8, "PBEsol": -6.6}, "factor_at_1_GPa_of_pressure": {"r²SCAN": 0.92, "HSE06": 0.9, "PBEsol": 0.97}, "range_of_the_methods_in_decades": 1.2}, "at_1000_°C": {"log10_of_hops_per_s": {"r²SCAN": 2.1, "HSE06": 2.0, "PBEsol": 2.6}, "factor_at_1_GPa_of_pressure": {"r²SCAN": 0.96, "HSE06": 0.94, "PBEsol": 0.98}, "range_of_the_methods_in_decades": 0.6}}}, "agreement_of_the_methods": "Each of the defect's volumes and slopes has 3 methods. Of the 7 that aren't close to zero, they agree on every sign, and their range is a median 11% of the largest size.", "series_in_r²SCAN": {"hydrostatic_pressure": {"volume_change_%": [-1.5, 0.0, 1.5], "pressure_GPa": [2.81, 0.0, -3.03], "lowest_form": {"mean_distance_from_Ta_to_its_6_nearest_O_Å": [2.138, 2.142, 2.146]}, "saddle": {"mean_distance_from_Ta_to_its_3_nearest_O_Å": [2.04, 2.046, 2.049]}, "barrier_eV": [2.777, 2.754, 2.749]}, "biaxial_strain_on_(0 0 1)": {"strain_%": [-2.0, -1.0, 0.0, 1.0, 2.0], "stress_GPa": [-8.93, -4.41, 0.0, 4.25, 8.31], "volume_change_per_unit_strain": 1.05, "lowest_form": {"mean_distance_from_Ta_to_its_6_nearest_O_Å": [2.134, 2.138, 2.142, 2.145, 2.148]}, "saddle": {"mean_distance_from_Ta_to_its_3_nearest_O_Å": [2.042, 2.042, 2.046, 2.052, 2.058]}, "barrier_eV": [2.979, 2.883, 2.754, 2.613, 2.475]}, "uniaxial_stress_along_[1 0 0]": {"strain_%": [-1.0, 0.0, 1.0], "stress_GPa": [-2.36, 0.0, 2.48], "volume_change_per_unit_strain": 0.52, "lowest_form": {"mean_distance_from_Ta_to_its_6_nearest_O_Å": [2.141, 2.142, 2.142]}, "saddle": {"mean_distance_from_Ta_to_its_3_nearest_O_Å": [2.041, 2.046, 2.048]}, "barrier_eV": [2.737, 2.754, 2.771]}}, "run_times": ["r²SCAN relaxation and search for lower states of the perfect supercell, in the DFT code (144 atoms): 178 s on 16 vCPUs (AMD EPYC).", "r²SCAN relaxation and search for lower states, in the DFT code (145 atoms): 226 s on 16 vCPUs (AMD EPYC).", "r²SCAN relaxations and searches for lower states under strain of the perfect supercell, in the DFT code, 3 runs (144 atoms): 237 to 475 s each on 16 vCPUs (AMD EPYC).", "r²SCAN relaxations and searches for lower states under strain, in the DFT code (145 atoms): 1,893 s on 16 vCPUs (AMD EPYC).", "r²SCAN saddle search and search for lower states, in the DFT code (145 atoms): 2,695 s on 16 vCPUs (AMD EPYC).", "r²SCAN saddle searches and searches for lower states under strain, in the DFT code (145 atoms): 8,400 s on 16 vCPUs (AMD EPYC).", "HSE06 relaxation and search for lower states of the perfect supercell, in the DFT code (144 atoms): 42 s on one H200.", "HSE06 relaxation and search for lower states, in the DFT code (145 atoms): 38 s on one H200.", "HSE06 saddle search and search for lower states, in the DFT code (145 atoms): 46 s on one H200.", "PBEsol relaxation and search for lower states of the perfect supercell, in the DFT code (144 atoms): 105 s on 8 vCPUs (AMD EPYC).", "PBEsol relaxation and search for lower states, in the DFT code (145 atoms): 251 s on 8 vCPUs (AMD EPYC).", "PBEsol saddle search and search for lower states, in the DFT code (145 atoms): 397 s on 8 vCPUs (AMD EPYC)."]}